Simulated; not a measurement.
{"formula": "CaY2GeC", "space_group": "P4/mmm", "property": "electric field gradients and quadrupole couplings", "method": {"name": "r²SCAN", "program": "dft", "known_error": "In our tests on 74 crystals, 83 quadrupole couplings of various elements lay typically 10% from the measured ones, and within 25% four times in five, though small ones can be far off."}, "notes": ["The gradients are for atoms at rest. Vzz is the tensor's principal value of largest size. A coupling is the size of eQVzz/h, for the isotope's tabulated quadrupole moment Q (Stone, IAEA, INDC(NDS)-0833, 2021)."], "caution": "Some of these results are doubtful; see the notes after them.", "structure": {"cell": {"a": 4.836, "c": 4.834}, "sites": [["Ca", "1a", 0, 0, 0], ["Y", "2e", 0, 0.5, 0.5], ["Ge", "1c", 0.5, 0.5, 0], ["C", "1b", 0, 0, 0.5]], "relaxed_in": "r²SCAN", "starting_structure": "a calculated one from the Alexandria database"}, "values": {"sites": {"Ca": {"Vzz_1e21_V_per_m2": -10.3, "asymmetry": 0.0, "Vzz_axis": "along c (towards a neighbouring C)", "isotope": "43Ca", "quadrupole_coupling_size_MHz": 10.1, "highest_NQR_line_MHz": 2.17}, "Y": {"Vzz_1e21_V_per_m2": -27.8, "asymmetry": 0.02}, "Ge": {"Vzz_1e21_V_per_m2": 3.16, "asymmetry": 0.0, "isotope": "73Ge", "quadrupole_coupling_size_MHz": 15.0, "highest_NQR_line_MHz": 2.5}, "C": {"Vzz_1e21_V_per_m2": 0.42, "asymmetry": 0.0}}}, "ground_state": {"method": "r²SCAN", "program": "dft", "energy_above_hull_meV_per_atom": 86, "magnetic_order": "none"}, "notes_on_the_results": {"notes": ["At Y, Ge and C, a coarser mesh of k-points may change the gradient by up to a quarter, or by 0.04 × 10²¹ V/m² where it is small."]}, "run_times": {"this_property": ["r²SCAN single point with electric field gradients, 2 runs (5 atoms): 10 s (1,694 k-points) and 21 s (3,528 k-points) on 4 vCPUs (AMD EPYC)."]}}